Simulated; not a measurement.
{"formula": "Ba2AcRhO6", "space_group": "C2/m", "property": "Bader charges", "method": {"name": "r²SCAN, with Bader's analysis of the density", "program": "our DFT code", "known_error": "In our tests on over 100 crystals, our DFT code's and VASP's mean charges of an element differed by 0.01 e in the median, and by about 0.3 e at most, in perchlorates, where our DFT code's match a calculation with all the electrons."}, "notes": ["A Bader charge is not an oxidation state: in a salt it's usually smaller, and in an alloy it also counts how the atoms share the space.", "Our own script averages the atoms' charges, and gives any maximum of the density on a bond between two like atoms of a non-metal or metalloid to those atoms.", "Electrons between the atoms, as in an electride, count as an atom's unless the density has a maximum there.", "The values leave out spin–orbit coupling.", "The remaining notes are on the crystal's structure and ground state.", "Without a U, r²SCAN can turn an insulating oxide or halide with moments into a metal.", "The magnetic orders were compared without spin–orbit coupling, which is strong on Rh, and can change which is lowest.", "r²SCAN can give a metal moments that are too large, or that the real one lacks, and can choose the wrong order."], "structure": {"cell": {"a": 10.472, "b": 6.072, "c": 6.213, "beta": 124.91}, "sites": [["Ba", "4i", 0.2564, 0, 0.7654], ["Rh", "2a", 0, 0, 0], ["Ac", "2d", 0, 0.5, 0.5], ["O", "4i", 0.2191, 0, 0.2861], ["O", "8j", 0.0378, 0.2301, 0.8167]], "relaxed_in": "r²SCAN", "starting_structure": "a calculated one from the Alexandria database"}, "values": {"mean_charges_e": {"Ba": 1.58, "Rh": 1.86, "Ac": 2.19, "O": -1.2}, "mean_basin_volumes_Å3": {"Ba": 23.9, "Rh": 10.1, "Ac": 20.1, "O": 14.0}}, "ground_state": {"method": "r²SCAN", "program": "our DFT code", "energy_above_hull_meV_per_atom": 31, "magnetic_order": "ferromagnetic"}, "run_times": {"this_property": ["Our DFT code, r²SCAN single point with Bader charges (10 atoms, 8×8×8 k-mesh, spin-polarised): 59 s on 16 vCPUs (Intel Xeon)."]}}